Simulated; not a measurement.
{"formula": "ZnMoN2", "space_group": "P6_3mc", "property": "Seebeck coefficient against doping and temperature", "of": {"carriers": "electrons"}, "method": {"name": "Boltzmann equation at a constant relaxation time, on r²SCAN's bands with spin–orbit coupling", "program": "The DFT code and BoltzTraP2 26.3.1", "known_error": "In our tests on six undoped semimetals at 300 K, it had the wrong sign in four, and missed the measured coefficients by 9 to 177 μV/K. In later tests with the DFT code on ScAs and WSi₂, whose bands overlap by over 1 eV, it had the right signs, and missed their small coefficients by up to 7 μV/K. In our tests on 18 doped crystals with gaps under 1 eV in r²SCAN, it missed 76 measured coefficients by 24 μV/K in the median, and nine in ten by under 100. Our checks add no k-points between the lines that a note describes, so a value can occasionally be off by several times what they show, above all where many bands cross near an edge, as in a supercell."}, "notes": ["Each mass is that of one parabolic band with as many electrons and the same conductivity or Seebeck coefficient. Those are of the electrons alone, and count the undoped crystal's own among them.", "The values without an axis are for grains of all orientations side by side.", "While one sign of carrier conducts, the coefficient depends on how the relaxation time changes with energy, and not on its length. The second set of values has scattering in proportion to the density of states, which in doped crystals missed measurements by more, nearly always falling short, and sometimes had the wrong sign.", "The highest power factor is sought among the dopings of 10¹⁷ to 10²¹ per cm³ that give the coefficient the carriers' own sign, and leave the Fermi level within 0.5 eV of the gap.", "Doping only moves the Fermi level in the static crystal's bands, which is crude at 10²¹ per cm³. Phonon drag and polarons are left out, and whether the crystal can be so doped or so heated isn't calculated."], "caution": "Some of these results are doubtful; see the notes after them.", "values": {"net_doping_per_cm3": [1e+18, 1e+19, 1e+20, 1e+21], "seebeck_coefficient_microvolt_per_K": {"300 K": [-122, -234, -163, -50], "600 K": [-99, -129, -212, -95], "900 K": [-92, -104, -184, -130]}, "seebeck_coefficient_with_scattering_by_density_of_states_microvolt_per_K": {"300 K": [null, null, -105, -21], "600 K": [65, 49, -83, -52], "900 K": [63, 58, -5, -75]}, "seebeck_coefficient_by_axis_microvolt_per_K": {"a": {"300 K": [-77, -211, -162, -49], "600 K": [-58, -90, -202, -93], "900 K": [-52, -65, -158, -127]}, "c": {"300 K": [null, -257, -163, -51], "600 K": [-149, -174, -222, -97], "900 K": [-141, -152, -210, -132]}}, "conductivity_over_relaxation_time_1e18_per_ohm_m_s": {"300 K": [0.62, 0.9, 6.2, 54], "600 K": [3.0, 3.1, 6.6, 52], "900 K": [6.5, 6.7, 8.9, 50]}, "conductivity_over_relaxation_time_by_axis_1e18_per_ohm_m_s": {"a": {"300 K": [0.5, 0.68, 4.5, 39], "600 K": [2.5, 2.5, 4.9, 37], "900 K": [5.4, 5.4, 6.8, 36]}, "c": {"300 K": [0.85, 1.3, 9.6, 85], "600 K": [4.1, 4.3, 10, 82], "900 K": [8.9, 9.1, 13, 80]}}, "undoped_seebeck_coefficient_microvolt_per_K": {"300 K": -100, "600 K": -95, "900 K": -90}, "undoped_seebeck_coefficient_with_scattering_by_density_of_states_microvolt_per_K": {"300 K": null, "600 K": 67, "900 K": 64}, "undoped_seebeck_coefficient_by_axis_microvolt_per_K": {"a": {"300 K": -54, "600 K": -54, "900 K": -50}, "c": {"300 K": null, "600 K": -146, "900 K": -139}}, "undoped_conductivity_over_relaxation_time_1e18_per_ohm_m_s": {"300 K": 0.6, "600 K": 3.0, "900 K": 6.5}, "undoped_conductivity_over_relaxation_time_by_axis_1e18_per_ohm_m_s": {"a": {"300 K": 0.5, "600 K": 2.5, "900 K": 5.4}, "c": {"300 K": 0.82, "600 K": 4.0, "900 K": 8.8}}, "undoped_carriers_of_each_sign_per_cm3": {"300 K": 5.5e+18, "600 K": 2.8e+19, "900 K": 6.5e+19}, "fermi_level_above_the_conduction_band_bottom_eV": {"300 K": [-0.04, -0.02, 0.05, 0.23], "600 K": [-0.07, -0.06, 0.01, 0.22], "900 K": [-0.09, -0.09, -0.03, 0.19]}, "conductivity_mass_in_electron_masses": {"300 K": [0.45, 0.45, 0.46, 0.52], "600 K": [0.48, 0.48, 0.48, 0.54], "900 K": [0.51, 0.51, 0.52, 0.56]}, "seebeck_mass_in_electron_masses": {"300 K": [1.4, 1.4, 1.5, 1.7], "600 K": [1.6, 1.6, 1.6, 1.7], "900 K": [1.6, 1.6, 1.6, 1.7]}, "highest_power_factor_over_relaxation_time_1e10_W_per_m_K2_s": {"300 K": 17, "600 K": 49, "900 K": 85}, "doping_at_that_power_factor_per_cm3": {"300 K": 2e+20, "600 K": 6e+20, "900 K": 1e+21}, "seebeck_coefficient_at_that_power_factor_microvolt_per_K": {"300 K": -120, "600 K": -124, "900 K": -132}, "gap_of_these_bands_eV": 0.06}, "structure": {"cell": {"a": 2.915, "c": 11.409}, "sites": [["Zn", "2b", "1/3", "2/3", 0], ["Mo", "2b", "1/3", "2/3", 0.2294], ["N", "2b", "1/3", "2/3", 0.6125], ["N", "2b", "1/3", "2/3", 0.8355]], "relaxed_in": "r²SCAN", "starting_structure": "a calculated one from the Materials Project"}, "ground_state": {"method": "r²SCAN", "program": "dft", "energy_above_hull_meV_per_atom": 8, "magnetic_order": "none"}, "notes_on_the_results": {"notes": ["The undoped crystal's own electrons and holes change the coefficient by 10 μV/K or more up to 10¹⁹ per cm³ at 300 K, up to 10²⁰ at 600 K and up to 10²⁰ at 900 K, and the second set's often at heavier doping and lower temperature too. Those values hang on the gap, and on giving electrons and holes the same relaxation time. r²SCAN usually makes a gap too narrow. HSE06 gives these bands a gap of 0.53 eV.", "The bands have a gap of 0.06 eV, against a gap of 0.07 eV without spin–orbit coupling. A narrow gap or an overlap can change much with the method, and these results with it.", "Within 0.3 eV of their bottom, the conduction bands have minima at a point near k = (0.16, 0.15, 0) (6 valleys, with one spin) and at a point near k = (0.16, 0.16, 0) (6 valleys, with one spin, 0.03 eV higher). Here k is in the reciprocal axes of the conventional cell. Valleys with a barrier of under 15 meV between them count as one. Where the coupling parts the spins, a valley that is named for a point may lie beside it. Where two bands cross, the interpolation can make the crossing look like a valley.", "The sums count the calculated bands' states within 1.2 eV of the band edges, with BoltzTraP2's limit on the Fermi function's argument (fd._FD_XMAX) set to 60. For the second set, our script finds the mean squared velocity at each energy in bins of 0.005 meV, on up to eight randomly shifted k-meshes.", "BoltzTraP2 interpolated the bands from 489 k-points that symmetry leaves distinct, and misses further points near the edges by about 1 meV. The crystal's lattice planes lie up to 11.4 Å apart, so each k-point near a band edge was put on a line of 16 across the zone, at right angles to those planes. As a check, the sums were repeated with lines of half as many, and with a Fourier series that is smoother from one line to the next, and on a coarser mesh of the interpolated bands, each time with other random shifts. That changes the given tables of Seebeck coefficients and conductivities by 5% or less, with a coefficient's size taken as at least 86 μV/K and at most 500. Any that it changes by over 5%, or doesn't give, is null, as is an axis's coefficient wherever its conductivity is. So is any mass or power factor that rests on one, or itself changes by over 10%, or whose best doping isn't settled.", "The undoped values hang on the gap, and the coefficient above all on the assumption that electrons and holes have the same relaxation time. At 600 and 900 K the two sets disagree even in its sign, so the bands alone don't settle it.", "The remaining notes are on the crystal's structure and ground state.", "In r²SCAN, a gap as narrow as this crystal's is often half the real one, or less."]}, "run_times": {"this_property": ["r²SCAN+SOC single point with band energies, 3 runs (8 atoms, 300 k-points): from 11 s (bands at 63 k-points) to 14 s (bands at 95 k-points) on 16 vCPUs (AMD EPYC), summing to 36 s.", "r²SCAN+SOC single point with band energies, 2 runs (8 atoms, 300 k-points): 88 s (bands at 171 k-points) and 1.7 min (bands at 170 k-points) on 4 vCPUs (Intel Xeon).", "BoltzTraP2, band interpolation and Boltzmann transport, 4 runs (8 atoms, 8 bands): from 23 s (361 irreducible k-points) to 47 s (489 irreducible k-points) on 4 vCPUs (AMD EPYC), summing to 2.0 min.", "BoltzTraP2, band interpolation and search for valleys (8 atoms, 8 bands, 154 irreducible k-points): 5 s on 4 vCPUs (AMD EPYC).", "Together these used 30 vCPU-minutes."]}}